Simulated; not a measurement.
{"material": "amorphous Sb₂₆Ge₅Te₆₉", "family": "selector and phase-change alloys", "design": {"base": "Te", "second": "Sb", "second_percent": 26, "third": "Ge", "third_percent": 5, "fourth": null, "fourth_percent": 0}, "nominal_atomic_percent": {"Ge": 5.0, "Sb": 26.0, "Te": 69.0}, "method": "One cell of this glass, which learned potentials quenched from the melt and DFT then relaxed. One cell's values scatter about the glass's. The melts were cooled under a load, which was chosen to bring six trial glasses near their measured densities. So fast a quench leaves more disorder than a real glass has, and the composition may really crystallise or unmix. VASP then calculated the cells in r²SCAN+rVV10 at one k-point, without spin. A cell counts as relaxed if no force is over 0.15 eV/Å. A learned potential proposes how the ions follow a strain or a field, and directions in which it slides are pinned. That can leave one cell's modulus a fifth too high. The moduli are Voigt's averages, an upper bound. Neighbours are counted within 0.4 Å of the sum of their covalent radii but not across four-membered rings, and their means are over the atoms. The mean bond length averages each kind of bond's median. The formation energy is from the elements' crystals and molecules, whose runs had their own cutoff and k-meshes, with no correction. The electrons' responses are plain r²SCAN's. The spectrum is of independent electrons on a finer mesh, with the empty bands raised by HSE06's shift. Tauc's line is fitted where α is 100,000 to 400,000 per cm. The index is at 1550 nm, from that spectrum alone. The index leaves out the defects' absorption, below the Tauc gap or under 0.25 eV in r²SCAN. A nearly gapless cell's index can be a fifth from the others'.", "check_against_measurements": {"summary": "Against measurements on chalcogenide films and glasses, this method's mean error, and its root-mean-square error in a change, were: density 3% low and 4% (32 cases, and 1 with no value); Young's modulus 14% low and 20% (32 cases); index 7% high and 11% (18 cases); dielectric constant κ 4% high and 24% (8 cases, and 2 with no value); Tauc gap 22% low and 29% (27 cases). Over amorphous materials of all sorts, they were 1% high and 2% for 50 bond lengths, and 1% high and 13% for 53 coordination numbers. Between like materials the Tauc gap did no better than predicting no change. There were too few cases to judge dielectric constant κ. No formation energy or thermal conductivity was compared.", "properties": {"density": {"bar": "met", "least_change_taken_as_resolved": "10%"}, "Young's modulus": {"bar": "missed, with an error in a change of 20%, against a bar of 13% and 44% for predicting no change", "least_change_taken_as_resolved": "22%"}, "refractive index": {"bar": "missed, with an error in a change of 11%, against a bar of 3.5% and 22% for predicting no change", "least_change_taken_as_resolved": "13%"}, "mean bond length": {"bar": "missed, with an error in a change of 2.7% among films, against a bar of 2% and 22% for predicting no change", "least_change_taken_as_resolved": "4%"}, "mean coordination number": {"bar": "missed, with an error in a change of 13% (15% among films), against a bar of 10% and 69% for predicting no change", "least_change_taken_as_resolved": "17%"}}, "failed": {"Tauc gap, between like materials": "an error in a change of 29%, against a bar of 9% and 24% for predicting no change"}}, "atoms_in_the_cell": {"Ge": 5, "Sb": 26, "Te": 69}, "density_g_per_cm3": 5.767, "youngs_modulus_gpa": 21.452, "mean_coordination": 2.72, "mean_bond_length_angstrom": 2.86, "formation_energy_ev_per_atom": 0.024, "refractive_index": 4.727, "tauc_gap_ev": 0.681, "bulk_modulus_gpa": 18.398, "shear_modulus_gpa": 8.215, "hse06_gap_between_levels_at_gamma_ev": 0.32, "failures": ["It gave no response to a field. Its gap in r²SCAN is under 0.25 eV, which is too narrow for a finite field."], "structure_from_the_learned_potential": {"cubic_cell_side_angstrom": 14.981, "positions_angstrom": {"Ge": [[7.146, 1.71, 12.976], [5.467, 11.196, 6.65], [9.729, 2.38, 14.942], [5.189, 4.794, 3.002], [7.713, 5.317, 5.462]], "Sb": [[12.023, 8.291, 12.858], [8.263, 13.485, 7.454], [2.186, 13.006, 6.832], [11.345, 14.223, 10.139], [6.439, 1.339, 4.875], [4.76, 13.934, 10.452], [0.368, 1.646, 5.83], [10.22, 6.05, 8.32], [9.871, 6.049, 1.636], [9.964, 10.415, 2.279], [1.433, 4.236, 1.884], [5.123, 9.979, 9.012], [12.657, 13.18, 14.637], [6.39, 4.909, 9.825], [3.708, 3.76, 12.679], [2.651, 4.501, 6.514], [13.906, 13.042, 4.318], [13.23, 9.263, 9.003], [6.164, 8.38, 3.035], [3.852, 14.717, 14.345], [9.304, 2.319, 7.965], [13.77, 5.462, 5.038], [9.274, 9.734, 8.084], [3.034, 11.477, 3.021], [0.632, 6.293, 12.444], [13.822, 6.113, 0.734]], "Te": [[7.127, 10.525, 0.92], [3.325, 10.156, 5.529], [8.181, 4.108, 13.786], [11.663, 8.415, 6.753], [6.15, 6.362, 1.004], [0.109, 10.714, 2.821], [1.136, 6.726, 4.084], [0.017, 9.222, 5.362], [12.335, 3.212, 11.233], [9.928, 13.143, 3.001], [12.561, 0.06, 1.797], [13.424, 11.317, 11.951], [4.274, 10.715, 14.484], [5.016, 6.44, 5.026], [5.161, 13.804, 6.803], [3.431, 2.891, 3.447], [1.448, 1.587, 0.765], [11.313, 11.306, 4.699], [9.238, 4.089, 10.315], [1.743, 8.574, 11.161], [10.447, 4.406, 6.011], [12.307, 1.672, 8.631], [12.159, 10.539, 0.543], [8.391, 0.355, 0.912], [9.099, 0.483, 5.394], [8.301, 8.137, 14.591], [0.643, 12.806, 0.613], [1.681, 11.462, 13.425], [3.638, 6.016, 8.734], [3.039, 11.716, 9.847], [12.723, 0.59, 5.84], [1.24, 0.385, 8.387], [14.964, 2.377, 11.705], [1.642, 14.323, 4.274], [0.947, 8.365, 8.491], [14.89, 4.237, 7.479], [7.874, 10.685, 5.683], [5.225, 2.203, 14.811], [6.466, 3.212, 7.154], [7.562, 9.377, 12.166], [11.028, 12.6, 7.807], [9.695, 13.499, 13.986], [2.603, 0.251, 11.814], [13.924, 1.467, 14.605], [5.888, 13.214, 12.964], [5.543, 2.363, 10.819], [3.571, 1.96, 7.613], [12.897, 6.884, 10.508], [14.233, 13.575, 10.521], [8.853, 7.473, 3.993], [7.668, 7.243, 7.82], [9.693, 8.015, 11.0], [11.082, 3.418, 1.925], [10.984, 1.06, 12.872], [14.433, 11.784, 6.853], [7.461, 3.46, 3.216], [8.359, 0.153, 9.794], [12.185, 7.309, 2.682], [2.68, 5.99, 14.427], [11.655, 5.665, 13.927], [5.219, 14.717, 2.368], [14.184, 3.163, 3.431], [1.799, 4.376, 10.395], [5.397, 6.014, 12.292], [14.769, 8.411, 14.428], [3.336, 9.014, 1.62], [7.307, 11.542, 9.84], [10.637, 11.672, 11.732], [6.037, 12.24, 3.123]]}}, "structure_relaxed_by_dft": {"cubic_cell_side_angstrom": 15.257, "positions_angstrom": {"Ge": [[7.26, 1.724, 13.445], [5.592, 11.432, 6.764], [10.023, 2.661, 15.009], [5.327, 4.749, 3.427], [7.948, 5.337, 5.709]], "Sb": [[12.369, 8.539, 13.051], [8.319, 13.719, 7.665], [2.2, 13.267, 6.996], [11.411, 14.494, 10.391], [6.588, 1.13, 5.004], [4.67, 14.515, 10.759], [0.429, 1.577, 5.967], [10.499, 6.208, 8.462], [10.036, 6.296, 1.473], [9.982, 10.601, 2.345], [1.575, 3.963, 1.888], [5.219, 10.375, 9.221], [12.674, 13.321, 14.865], [6.591, 5.072, 9.717], [3.654, 3.394, 12.845], [3.047, 4.484, 6.841], [14.224, 13.268, 4.349], [13.52, 9.48, 9.121], [6.357, 8.332, 3.3], [3.958, 14.959, 14.753], [9.678, 2.312, 8.081], [14.21, 5.547, 4.978], [9.589, 10.159, 8.446], [3.251, 11.742, 3.128], [0.67, 6.461, 12.439], [13.998, 6.257, 0.801]], "Te": [[7.418, 10.357, 0.833], [3.461, 10.354, 5.627], [8.253, 4.26, 14.038], [11.812, 8.713, 6.944], [5.824, 6.283, 1.371], [0.198, 11.043, 2.762], [0.891, 6.937, 3.45], [0.216, 9.265, 5.2], [12.578, 3.332, 11.475], [10.172, 13.387, 2.874], [12.857, 15.192, 1.762], [13.4, 11.616, 12.078], [4.192, 11.08, 14.725], [5.138, 6.558, 5.318], [5.354, 14.054, 6.913], [3.51, 2.865, 3.627], [1.39, 1.26, 0.9], [11.577, 11.877, 4.756], [9.435, 4.091, 10.337], [1.713, 8.75, 11.149], [10.678, 4.505, 6.162], [12.541, 1.684, 8.767], [12.154, 10.648, 0.545], [8.706, 0.728, 0.902], [9.258, 0.38, 5.466], [7.895, 8.021, 14.607], [0.499, 13.023, 0.509], [1.645, 11.517, 13.74], [3.75, 6.112, 9.074], [3.126, 12.102, 9.995], [13.026, 0.532, 6.036], [1.327, 0.328, 8.571], [15.171, 2.405, 11.912], [1.772, 14.711, 4.45], [0.926, 8.598, 8.497], [0.217, 4.571, 7.404], [8.067, 10.87, 5.99], [5.248, 2.224, 15.194], [6.482, 3.307, 7.464], [7.586, 9.162, 12.094], [11.119, 12.716, 8.059], [9.767, 13.973, 14.368], [2.48, 0.188, 12.368], [14.175, 1.343, 14.84], [6.014, 13.685, 13.133], [5.723, 2.418, 11.177], [3.766, 1.94, 7.98], [13.186, 7.104, 10.659], [14.314, 13.826, 10.677], [8.986, 7.439, 4.114], [7.859, 7.247, 7.962], [9.973, 8.083, 11.184], [11.364, 3.768, 1.69], [11.291, 1.213, 13.035], [14.862, 11.83, 6.734], [7.596, 3.407, 3.475], [8.521, 0.267, 9.941], [12.296, 7.484, 2.696], [2.785, 6.733, 14.358], [11.788, 6.008, 14.172], [5.858, 14.887, 2.597], [14.587, 3.138, 3.452], [1.808, 4.404, 10.594], [4.985, 5.886, 12.907], [14.97, 8.524, 14.689], [3.482, 9.366, 1.591], [7.454, 11.873, 10.061], [10.643, 12.006, 12.015], [6.231, 12.273, 3.239]]}}, "run_times": ["melt and quench on a learned NEP in LAMMPS, and an anneal on PET-MAD-S 1.6, 6 runs (100 atoms): 871 to 1,270 s each on 4 vCPUs (AMD EPYC, Intel Xeon).", "r²SCAN+rVV10 relaxation in VASP, 5 runs (100 atoms): 744 to 2,014 s each on 16 vCPUs (AMD EPYC, Intel Xeon).", "a step, with no result, 3 runs: 124 to 149 s each on 16 vCPUs (AMD EPYC).", "r²SCAN+rVV10 elastic constants in VASP, 5 runs (100 atoms): 897 to 1,816 s each on 16 vCPUs (AMD EPYC, Intel Xeon).", "HSE06 levels in VASP, 3 runs (100 atoms): 175 to 264 s each on 16 vCPUs (AMD EPYC, Intel Xeon).", "r²SCAN optical spectrum in VASP, 3 runs (100 atoms): 507 to 870 s each on 16 vCPUs (AMD EPYC, Intel Xeon)."]}